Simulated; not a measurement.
{"formula": "ScZr3Ni2", "space_group": "Pmc2_1", "property": "plasma frequency and Fermi velocity", "method": {"name": "r²SCAN", "program": "The DFT code and BoltzTraP2 26.3.1", "known_error": "In our tests on 28 metals, its plasma frequencies missed the measured ones by 13% in the median and were mostly too high, most of all in the magnets Fe and FeSn, at 1.7 and 2.6 times the measured."}, "notes": ["BoltzTraP2 interpolated the bands from 1056 irreducible k-points. The sums over the Fermi surface are at 300 K, without spin–orbit coupling. The plasma frequency is Drude's, unscreened. All electrons are taken to have one mean free path λ, which isn't calculated. Correlations that make electrons heavier are left out."], "values": {"plasma_frequency_eV": 2.41, "rms_fermi_velocity_1e5_m_per_s": 2.39, "resistivity_times_mean_free_path_1e-16_ohm_m2": 21.7, "lowest_plasma_frequency_eV": 1.94, "highest_plasma_frequency_eV": 3.06, "resistivity_times_mean_free_path_along_best_axis_1e-16_ohm_m2": 14.6, "resistivity_times_mean_free_path_along_worst_axis_1e-16_ohm_m2": 30.8}, "structure": {"cell": {"a": 3.313, "b": 8.763, "c": 7.918}, "sites": [["Sc", "2a", 0, 0.0764, 0], ["Zr", "2a", 0, 0.2805, 0.3501], ["Zr", "2b", 0.5, 0.2086, 0.664], ["Zr", "2b", 0.5, 0.4385, 0.023], ["Ni", "2a", 0, 0.4178, 0.7472], ["Ni", "2b", 0.5, 0.0687, 0.284]], "relaxed_in": "r²SCAN", "starting_structure": "a calculated one from the Alexandria database"}, "ground_state": {"method": "r²SCAN", "program": "dft", "energy_above_hull_meV_per_atom": 72, "magnetic_order": "none"}, "notes_on_the_results": {"notes": ["The plasma frequency is 3.06 eV along a, 2.08 along c and 1.94 along b, with a root mean square of 2.41. On their own k-mesh, these sums have 0.75 states per eV and atom at the Fermi level.", "The resistivity times λ is 14.6 × 10⁻¹⁶ Ω m² along a, 26.6 along c and 30.8 along b, with a harmonic mean of 21.7."]}, "run_times": {"this_property": ["r²SCAN single point with band energies, 8 runs (12 atoms, 216 k-points): from 17 s (bands at 72 k-points) to 55 s (bands at 320 k-points) on 16 vCPUs (AMD EPYC), summing to 5.2 min.", "BoltzTraP2, band interpolation and Boltzmann transport, 4 runs (12 atoms, 10 bands): from 3 s (72 irreducible k-points) to 7 s (1,056 irreducible k-points) on 4 vCPUs (AMD EPYC), summing to 18 s.", "Together these used 84 vCPU-minutes."]}}